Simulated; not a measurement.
{"formula": "Bi3SbAs4", "space_group": "Pm-3m", "property": "optical response and colour of a metal", "method": {"name": "r²SCAN+rVV10", "program": "dft", "known_error": "In our tests on 21 metals, its reflectance near 633 nm missed the measured one by 4 percentage points in the median, but by 19 to 28 in copper, TiN and AuAl₂, and in an earlier test by 38 in VN."}, "notes": ["The spectrum is that of independent particles, without local fields or spin–orbit coupling. The free electrons' damping isn't calculated, but taken as 0.1 eV. The transitions between bands are smeared by 0.1 eV, and their lifetimes, which would smooth peaks and dips, are left out.", "A reflectance is a flat surface's at normal incidence, and the colour is that of its mirror reflection in daylight. They and ε are means over polarisations. The film is free-standing and has that mean ε, and the sunlight is AM1.5G. The sphere is far smaller than the wavelength, and a value for a range is a mean over photon energy.", "The lowest plasmon is taken as the first energy at which ε₁ rises through zero with an ε₂ under 2, or under 5 if that zero is sharp. The strongest peak of energy loss can lie far higher."], "values": {"unscreened_plasma_energy_of_free_electrons_eV": 2.78, "lowest_plasmon_eV": 5.7, "interband_onset_eV": null, "reflectance_percent": {"450 nm": 94, "550 nm": 94, "633 nm": 93, "650 nm": 93}, "permittivity_at_633_nm": {"ε1": -50, "ε2": 13}, "interband_ε2": {"0.5 eV": 356, "0.75 eV": 451, "1 eV": 172, "1.25 eV": 76, "1.5 eV": 37, "2 eV": 12, "3 eV": 2.5, "5 eV": 0.53}, "plasmonic_quality_−ε1/ε2_at_633_nm": 3.9, "colour_CIELAB": {"L*": 97, "a*": 0, "b*": 0, "C*": 0}, "sunlight_absorbed_by_an_opaque_piece_percent": 8, "daylight_through_a_10_nm_film_percent": 13, "absorption_of_a_small_sphere_in_water_um2_per_um3": {"400 to 700 nm": 2.2, "700 to 1350 nm": 0.57}, "mean_interband_ε2_from_800_to_2500_nm": 220}, "structure": {"cell": {"a": 5.92}, "sites": [["Bi", "3c", 0, 0.5, 0.5], ["Sb", "1a", 0, 0, 0], ["As", "1b", 0.5, 0.5, 0.5], ["As", "3d", 0.5, 0, 0]], "relaxed_in": "r²SCAN+rVV10", "starting_structure": "a calculated one from the Alexandria database"}, "ground_state": {"method": "r²SCAN+rVV10", "program": "dft", "energy_above_hull_meV_per_atom": 65, "magnetic_order": "none"}, "notes_on_the_results": {"notes": ["With the transitions between bands, the lowest plasmon lies at 5.70 eV, where the mean ε₁ rises through zero and ε₂, with the free electrons' part, is 1.1.", "Up to 8 eV, the mean ε₂ of the transitions between bands has local peaks of 500 at 0.7 eV and 6.6 at 7.0 eV. It is already over 1 at 0.3 eV, the lowest energy that is looked at, so no onset is given. But it falls under 1 higher up. Counting only energies below 5 eV, it stays there longest from 3.90 eV, and that stretch ends at 5.67 eV. A clear window, in which it stays under 1 just above the plasmon, is looked for only where the plasmon lies under 5 eV.", "Between 0.5 and 5 eV, a small sphere of it in water absorbs with its most prominent peak at 4.93 eV, where its cross-section for each volume is 971 μm² per μm³ and ε is −3.5 + 0.54i. The sphere's plasmon needs ε₁ near −3.5 and a small ε₂."]}, "run_times": {"this_property": ["r²SCAN+rVV10 single point with independent-particle optics (8 atoms, 500 k-points, 120 bands, k·p interpolation between the k-points): 84 s on 4 vCPUs (AMD EPYC)."]}}